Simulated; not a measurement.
{"formula": "CaIn2As2O7", "space_group": "R32", "property": "Pockels effect", "method": {"name": "r²SCAN perturbation theory for χ⁽²⁾, the Raman tensors, the Born charges and the vibrations at Γ, in a clamped cell at 0 K and at low optical frequency", "program": "The DFT code, with our own scripts for combining those by Veithen, Gonze and Ghosez's formula", "known_error": "In our tests of χ⁽²⁾, from which the electrons' part follows, on 17 crystals with gaps over 1.5 eV in r²SCAN, a main entry was typically 15% from the one measured with infrared light and at worst 3 times it, in NaNO₂, and small entries were far rougher."}, "notes": ["The electrons' response keeps r²SCAN's own gap, which is about 3.3 eV on its k-mesh, though a mesh can miss the band edges. The electrons' part of r doesn't rest on the vibrations, and is given for its own best directions.", "The remaining notes are on the crystal's structure and ground state.", "The gap in r²SCAN is typically 20 to 30% too narrow, by our tests."], "structure": {"cell": {"a": 5.402, "c": 24.955}, "sites": [["Ca", "3a", 0, 0, 0], ["In", "6c", 0, 0, 0.4215], ["As", "6c", 0, 0, 0.2394], ["O", "3b", 0, 0, 0.5], ["O", "18f", -0.0022, 0.2864, 0.2748]], "relaxed_in": "r²SCAN", "starting_structure": "a guess, made by putting other elements into a known structure and scaling its cell"}, "values": {"largest_r_pm_per_V": null, "largest_n3r_pm_per_V": null, "largest_n3r_over_the_permittivity_along_the_field_pm_per_V": null, "largest_electrons_part_pm_per_V": 1.01, "refractive_indices_for_light_polarised": {"across c": 1.841, "along c": 1.733}}, "ground_state": {"method": "r²SCAN", "program": "dft", "energy_above_hull_meV_per_atom": 154, "magnetic_order": "none"}, "notes_on_the_results": {"notes": ["No r is given. A vibration at Γ is imaginary, at 51i cm⁻¹, so in r²SCAN the crystal would distort, unless zero-point motion or heat holds it. The ions' response is given only at a minimum. That vibration's kinetic energy is 96% O. Moving the atoms along the vibration at 51i cm⁻¹ would lower the space group to C2, or further, depending on how its components are combined."]}, "run_times": {"this_property": ["r²SCAN DFPT Raman tensors and χ⁽²⁾ with their ground state (12 atoms, 3×3×3 k-mesh, 4×4×4 k-mesh for the density and further k-points of its own for the field's response): 35 s on 16 vCPUs (AMD EPYC).", "r²SCAN DFPT Γ-point phonons, permittivity and Born charges with their ground state (12 atoms, 49 k-points, further k-points of its own for the field's response): 21 s on 16 vCPUs (AMD EPYC).", "Together these used 15 vCPU-minutes."]}}